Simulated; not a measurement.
{"material": "Os on AlAs(001)", "family": "semiconductors under one contact", "design": {"semiconductor": "AlAs", "face": "(001)", "contact": "Os"}, "name": "Os on AlAs(001)", "semiconductor": "AlAs", "semiconductor_face": "(001)", "contact": "Os", "contact_structure": "hcp", "contact_space_group": "P6_3/mmc", "spin": "none, so any magnetic order is left out", "terminating_element": null, "segregated_element": null, "method": "Periodic cells of alternating semiconductor and contact, each with two interfaces and its own orientation of the contact, which takes the strain. The learned potential PET-MAD chose each cell's endings and arrangement. Our DFT code then relaxed all but the semiconductor's middle in r²SCAN (PAW, 480 eV). A barrier joins r²SCAN's Fermi level to the bulk's HSE06 band edges through the electrostatic potential in that middle, with spin–orbit coupling in the valence edge. It and the interface energy are means of the cell's two interfaces. The interface energy is against the bulk semiconductor and the strained contact, whose strain energy is the learned potential's, at the chemical potentials given, which are in the middle of any range that is left free, and against the pure element for any added atoms. That with no reservoir has each cell at the potentials that favour it least, of those that the two crystals allow. A relaxation has settled once its forces are under 0.12 eV/Å and the next step promises under 0.03 eV, or once they are under 0.35 eV/Å and two steps have gained under 0.03 eV.", "check_against_measurements": {"summary": "The calculated electron barriers were compared with 84 published values, for cleanly laid metals and a few silicides on 16 semiconductors, and their difference between two semiconductors under one contact was 0.42 eV off (root mean square), or 0.38 eV without two partly finished cases. Diamond, SiC, GaN and ZnO were then set aside, as their barriers had been 0.6 to 1.2 eV off in separate checks of changing the contact, and on the other eleven it was 0.30 eV off, against 0.58 eV for predicting none, with barriers that were 0.16 eV too low on average, and nearly 0.4 eV on ZnS, ZnTe and CdTe. The difference between two contacts on one III–V crystal was worse than predicting none, and so was that between two nitrides or other such compounds on Si or Ge. On Ge, counting a later comparison, six of the seven contacts that were calculated under 0.35 eV measure 0.49 to 0.60. The ordered alloys, InAs, GaSb, AlSb, AlP, BP, BAs, BeTe, CdSe, the polar faces of CdS, compound contacts on any of these but Si and Ge, hole barriers, interface energies and the effect of changing the face are unchecked.", "properties": {"electron barrier": {"bar": "missed, with an error in a change of 0.42 eV, against a bar of 0.40 and 1.50 for predicting no change, once two partly finished cases are counted", "least_change_taken_as_resolved": "0.45 eV"}}, "failed": {"a barrier's change between two contacts on one III–V crystal": "an error in a change of 0.22 eV, against a bar of 0.40 and 0.17 for predicting no change", "a barrier's change between two nitrides or other such compounds on Si or Ge": "an error in a change of 0.36 eV, against a bar of 0.40 and 0.26 for predicting no change"}}, "notes": ["arsenic's chemical potential is against its layers as r²SCAN relaxed them, which lie much further apart than in grey arsenic", "every interface is clean and at 0 K; the search lets the outer 3 to 4 Å of each crystal mix, which for a reactive metal can take up most or all of the contact, as that may be only 11 Å thick", "the search is short and can miss the lowest arrangement, and the barriers have no image lowering or band bending", "the k-mesh is shifted to leave out the zone's centre, so states at a band's very edge aren't sampled; a negative barrier means that the Fermi level lies in the band, and its size is rough", "VASP supplied the band edges' small steps from the k-mesh to the true extrema, and the spin–orbit shift"], "electron_barrier_eV": 1.11, "hole_barrier_eV": 0.88, "hse06_band_gap_eV": 1.99, "interface_energy_J_per_m2": 1.94, "interface_energy_with_no_reservoir_J_per_m2": 2.05, "values_are": "means over the cells", "cells_without_a_result": 0, "barrier_standard_error_eV": 0.12, "barrier_standard_error_is": "from the difference between a cell's two interfaces", "chemical_potentials_against_the_elements_eV": {"Al": -0.63, "As": -0.63, "Os": 0.0}, "cells": [{"contact_face": "(10-10)", "contact_strains_percent": [3.7, -1.4], "area_angstrom2": 48.3, "formula": "Al24As23Os46", "electron_barrier_eV": 0.94, "hole_barrier_eV": 1.05, "interface_energy_J_per_m2": 1.92, "rough_electron_barriers_at_the_semiconductors_upper_and_lower_faces_from_the_field_in_its_middle_eV": [1.28, 0.6], "depth_of_the_deepest_atom_whose_bonding_differs_from_the_bulks_angstrom": 3.8, "k_mesh": [6, 4, 1], "largest_force_eV_per_angstrom": 0.094, "relaxation_settled": true, "thickest_mixed_layer_angstrom": 0.5, "contact_atoms": 46, "contact_atoms_over_3.6_angstrom_from_the_semiconductors": 26, "structure_from_the_learned_potential": {"lattice_angstrom": [[4.014, 4.014, 0.0], [-8.028, 4.014, 0.0], [-0.993, -0.642, 34.818]], "species": ["Os", "Os", "Os", "Os", "Os", "Os", "Os", "Os", "Os", "Os", "Os", "Os", "Al", "Al", "Os", "Os", "As", "As", "Al", "Al", "Al", "Al", "As", "As", "As", "Al", "Al", "Al", "As", "As", "As", "Al", "Al", "Al", "As", "As", "As", "Al", "Al", "Al", "As", "As", "As", "Al", "Al", "Al", "As", "As", "As", "Al", "Al", "Al", "As", "As", "As", "Al", "Al", "As", "As", "Al", "As", "Os", "Os", "Os", "Os", "Os", "Os", "Os", "Os", "Os", "Os", "Os", "Os", "Os", "Os", "Os", "Os", "Os", "Os", "Os", "Os", "Os", "Os", "Os", "Os", "Os", "Os", "Os", "Os", "Os", "Os", "Os", "Os"], "cartesian_positions_angstrom": [[-4.284, 6.507, -12.683], [-6.298, 4.51, -12.678], [0.744, 5.473, -12.652], [-1.254, 3.464, -12.66], [-1.766, 5.997, -12.032], [-3.777, 3.983, -12.031], [1.264, 3.012, -11.877], [-0.775, 0.954, -11.861], [-0.308, 4.468, -10.276], [-5.26, 5.481, -10.338], [-3.249, 7.48, -10.325], [-2.252, 2.494, -10.323], [-2.816, 5.051, -9.937], [-4.728, 2.934, -9.879], [0.306, 1.955, -9.568], [2.192, 4.002, -9.423], [-6.232, 4.42, -8.192], [-2.023, 3.735, -8.077], [-4.338, 6.638, -8.092], [-1.109, 1.412, -7.573], [0.46, 3.881, -7.535], [-4.152, 3.924, -6.781], [-4.033, 6.075, -5.689], [0.015, 2.161, -5.607], [-4.009, 1.783, -5.731], [-2.007, 2.007, -4.257], [-2.007, 6.021, -4.257], [2.007, 2.007, -4.257], [-2.007, 4.014, -2.838], [-6.021, 4.014, -2.838], [2.007, 4.014, -2.838], [0.0, 0.0, -1.419], [0.0, 4.014, -1.419], [-4.014, 4.014, -1.419], [0.0, 2.007, 0.0], [-4.014, 2.007, 0.0], [-4.014, 6.021, 0.0], [-2.007, 6.021, 1.419], [2.007, 2.007, 1.419], [-2.007, 2.007, 1.419], [-6.021, 4.014, 2.838], [2.007, 4.014, 2.838], [-2.007, 4.014, 2.838], [0.0, 4.014, 4.257], [-4.014, 4.014, 4.257], [0.0, 0.0, 4.257], [-4.002, 2.05, 5.737], [-4.047, 5.972, 5.702], [-0.04, 2.014, 5.622], [1.918, 2.012, 7.084], [-2.04, 5.985, 7.159], [-1.963, 2.015, 7.187], [-1.262, 4.019, 8.384], [-6.83, 4.036, 8.426], [2.448, 3.949, 8.582], [-1.682, 4.246, 10.697], [-5.927, 4.381, 10.695], [-4.089, 2.685, 11.073], [-3.418, 6.012, 11.112], [1.473, 3.505, 11.089], [-0.561, 1.54, 11.304], [-0.201, 4.823, 12.656], [-5.3, 5.879, 12.653], [-2.238, 2.822, 12.721], [-7.307, 3.862, 12.734], [-4.769, 3.34, 13.465], [-2.758, 5.346, 13.473], [0.258, 2.349, 13.531], [2.25, 4.339, 13.531], [-1.25, 3.857, 15.045], [-6.259, 4.851, 15.047], [-3.268, 1.844, 15.066], [-4.264, 6.842, 15.066], [-3.762, 4.345, 15.807], [-1.754, 6.356, 15.806], [-0.744, 1.344, 15.83], [1.27, 3.36, 15.847], [-2.257, 2.845, 17.409], [-5.264, 5.852, 17.414], [-0.251, 4.853, 17.416], [-7.272, 3.844, 17.407], [0.25, 2.34, 18.194], [-2.758, 5.35, 18.176], [2.26, 4.351, 18.199], [-4.765, 3.345, 18.178], [-1.252, 3.841, 19.769], [-4.265, 6.86, 19.765], [-3.26, 1.835, 19.774], [-6.277, 4.85, 19.768], [1.253, 3.346, 20.556], [-1.755, 6.353, 20.53], [-0.758, 1.337, 20.556], [-3.76, 4.343, 20.531]]}, "structure_relaxed_in_r2scan": {"lattice_angstrom": [[4.014, 4.014, 0.0], [-8.028, 4.014, 0.0], [-1.049, -0.637, 34.793]], "species": ["Os", "Os", "Os", "Os", "Os", "Os", "Os", "Os", "Os", "Os", "Os", "Os", "Al", "Al", "Os", "Os", "As", "As", "Al", "Al", "Al", "Al", "As", "As", "As", "Al", "Al", "Al", "As", "As", "As", "Al", "Al", "Al", "As", "As", "As", "Al", "Al", "Al", "As", "As", "As", "Al", "Al", "Al", "As", "As", "As", "Al", "Al", "Al", "As", "As", "As", "Al", "Al", "As", "As", "Al", "As", "Os", "Os", "Os", "Os", "Os", "Os", "Os", "Os", "Os", "Os", "Os", "Os", "Os", "Os", "Os", "Os", "Os", "Os", "Os", "Os", "Os", "Os", "Os", "Os", "Os", "Os", "Os", "Os", "Os", "Os", "Os", "Os"], "cartesian_positions_angstrom": [[-4.226, 6.5, -12.676], [-6.245, 4.494, -12.669], [0.816, 5.457, -12.63], [-1.193, 3.434, -12.634], [-1.705, 5.979, -12.05], [-3.726, 3.972, -12.047], [1.322, 2.98, -11.897], [-0.713, 0.936, -11.87], [-0.223, 4.43, -10.322], [-5.206, 5.474, -10.343], [-3.193, 7.474, -10.323], [-2.177, 2.489, -10.321], [-2.745, 5.03, -9.959], [-4.658, 2.913, -9.911], [0.366, 1.938, -9.538], [2.251, 4.004, -9.455], [-6.144, 4.412, -8.223], [-2.08, 3.773, -8.031], [-4.292, 6.633, -8.115], [-1.168, 1.472, -7.604], [0.444, 3.825, -7.583], [-4.137, 3.936, -6.666], [-4.032, 6.14, -5.696], [0.008, 2.151, -5.615], [-4.012, 1.753, -5.714], [-2.007, 2.007, -4.257], [-2.007, 6.021, -4.257], [2.007, 2.007, -4.257], [-2.007, 4.014, -2.838], [-6.021, 4.014, -2.838], [2.007, 4.014, -2.838], [0.0, 0.0, -1.419], [0.0, 4.014, -1.419], [-4.014, 4.014, -1.419], [0.0, 2.007, 0.0], [-4.014, 2.007, 0.0], [-4.014, 6.021, 0.0], [-2.007, 6.021, 1.419], [2.007, 2.007, 1.419], [-2.007, 2.007, 1.419], [-6.021, 4.014, 2.838], [2.007, 4.014, 2.838], [-2.007, 4.014, 2.838], [0.0, 4.014, 4.257], [-4.014, 4.014, 4.257], [0.0, 0.0, 4.257], [-3.998, 2.052, 5.732], [-4.042, 5.976, 5.694], [-0.036, 2.017, 5.617], [1.923, 2.027, 7.081], [-2.038, 5.992, 7.153], [-1.952, 2.033, 7.182], [-1.212, 4.036, 8.365], [-6.83, 4.048, 8.42], [2.463, 3.968, 8.591], [-1.673, 4.23, 10.676], [-5.924, 4.382, 10.691], [-4.076, 2.654, 11.05], [-3.442, 6.005, 11.088], [1.431, 3.465, 11.102], [-0.487, 1.59, 11.26], [-0.216, 4.813, 12.64], [-5.294, 5.856, 12.646], [-2.235, 2.786, 12.698], [-7.325, 3.853, 12.718], [-4.766, 3.314, 13.45], [-2.765, 5.329, 13.461], [0.25, 2.329, 13.51], [2.217, 4.289, 13.527], [-1.252, 3.848, 15.023], [-6.247, 4.834, 15.021], [-3.274, 1.829, 15.059], [-4.269, 6.812, 15.064], [-3.76, 4.325, 15.77], [-1.757, 6.341, 15.767], [-0.753, 1.321, 15.79], [1.275, 3.35, 15.816], [-2.249, 2.832, 17.394], [-5.271, 5.83, 17.394], [-0.257, 4.833, 17.396], [-7.267, 3.837, 17.392], [0.253, 2.325, 18.174], [-2.761, 5.337, 18.146], [2.263, 4.334, 18.169], [-4.764, 3.328, 18.15], [-1.25, 3.826, 19.748], [-4.258, 6.853, 19.743], [-3.258, 1.818, 19.744], [-6.274, 4.836, 19.748], [1.254, 3.336, 20.532], [-1.75, 6.338, 20.5], [-0.758, 1.326, 20.527], [-3.753, 4.327, 20.5]]}}, {"contact_face": "(0001)", "contact_strains_percent": [1.6, -2.2], "area_angstrom2": 96.7, "formula": "Al48As50Os118", "electron_barrier_eV": 1.21, "hole_barrier_eV": 0.78, "interface_energy_J_per_m2": 2.01, "k_mesh": [4, 2, 1], "largest_force_eV_per_angstrom": 0.06, "relaxation_settled": true, "thickest_mixed_layer_angstrom": 0.2, "contact_atoms": 118, "contact_atoms_over_3.6_angstrom_from_the_semiconductors": 84, "structure_from_the_learned_potential": {"lattice_angstrom": [[-8.028, 0.0, 0.0], [-4.014, -12.041, 0.0], [-0.871, -4.71, 39.783]], "species": ["Os", "Os", "Os", "Os", "Os", "Os", "Os", "Os", "Os", "Os", "Os", "Os", "Os", "Os", "Os", "Os", "Os", "Os", "Os", "Os", "Os", "As", "Os", "Os", "Os", "Os", "Os", "Os", "Os", "Os", "As", "As", "As", "Al", "Al", "Al", "Al", "Al", "Al", "As", "As", "As", "As", "As", "As", "Al", "Al", "Al", "Al", "Al", "Al", "As", "As", "As", "As", "As", "As", "Al", "Al", "Al", "Al", "Al", "Al", "As", "As", "As", "As", "As", "As", "Al", "Al", "Al", "Al", "Al", "Al", "As", "As", "As", "As", "As", "As", "Al", "Al", "Al", "Al", "Al", "Al", "As", "As", "As", "As", "As", "As", "Al", "Al", "Al", "Al", "Al", "Al", "As", "As", "As", "As", "As", "As", "Al", "Al", "Al", "Al", "Al", "Al", "As", "As", "As", "As", "As", "As", "Al", "Al", "Al", "As", "Al", "Al", "As", "As", "As", "Os", "Os", "Os", "Al", "Os", "Os", "Os", "Os", "Os", "Os", "Os", "Os", "Os", "Os", "Os", "Os", "Os", "Os", "Os", "Os", "Os", "Os", "Os", "Os", "Os", "Os", "Os", "Os", "Os", "Os", "Os", "Os", "Os", "Os", "Os", "Os", "Os", "Os", "Os", "Os", "Os", "Os", "Os", "Os", "Os", "Os", "Os", "Os", "Os", "Os", "Os", "Os", "Os", "Os", "Os", "Os", "Os", "Os", "Os", "Os", "Os", "Os", "Os", "Os", "Os", "Os", "Os", "Os", "Os", "Os", "Os", "Os", "Os", "Os", "Os", "Os", "Os", "Os", "Os", "Os", "Os", "Os", "Os", "Os", "Os", "Os", "Os", "Os", "Os", "Os"], "cartesian_positions_angstrom": [[-2.687, -6.866, -14.44], [-8.044, -6.873, -14.42], [-9.362, -9.319, -14.396], [-4.014, -9.304, -14.373], [-4.013, -4.486, -14.381], [-5.33, -11.685, -14.373], [-8.024, -2.066, -14.372], [-9.364, -4.468, -14.386], [-5.328, -6.894, -14.382], [-6.684, -9.295, -14.373], [-10.714, -11.681, -14.363], [-6.69, -4.481, -14.373], [-8.02, -11.732, -14.358], [-5.343, -2.069, -14.344], [-2.676, -2.064, -14.338], [-2.686, -3.685, -12.285], [-5.329, -3.692, -12.278], [-8.0, -8.469, -12.294], [-6.705, -6.099, -12.286], [-9.364, -6.025, -12.282], [-5.425, -8.463, -12.259], [-10.711, -8.385, -12.274], [-6.684, -10.849, -12.242], [-6.674, -1.229, -12.235], [-1.329, -1.193, -12.234], [-9.337, -10.98, -12.208], [-8.041, -3.747, -12.191], [-4.02, -1.282, -12.129], [-4.032, -5.999, -12.149], [-3.993, -10.846, -12.106], [-8.024, -2.09, -10.362], [-8.052, -9.926, -10.34], [-8.027, -5.405, -10.318], [-2.576, -1.791, -9.993], [-5.448, -1.814, -9.979], [-5.467, -10.281, -9.975], [-5.463, -6.064, -10.001], [-2.579, -6.012, -9.971], [-10.586, -10.34, -9.916], [-10.183, -8.095, -8.626], [-5.88, -8.1, -8.628], [-5.832, -3.953, -8.606], [-2.192, -3.921, -8.598], [-2.006, -0.016, -8.355], [-6.014, -0.057, -8.32], [-8.022, -4.016, -7.299], [-8.035, -8.018, -7.292], [-4.013, -8.062, -7.056], [-4.016, -3.973, -7.004], [-8.016, -11.929, -6.984], [-8.033, -0.122, -6.976], [-8.027, -6.019, -5.804], [-8.03, -2.137, -5.66], [-4.015, -6.03, -5.659], [-4.012, -1.952, -5.632], [-8.027, -9.91, -5.669], [-4.014, -10.078, -5.652], [-6.021, -10.034, -4.257], [-6.021, -6.021, -4.257], [-10.034, -10.034, -4.257], [-2.007, -6.021, -4.257], [-2.007, -2.007, -4.257], [-6.021, -2.007, -4.257], [-6.021, -8.028, -2.838], [-6.021, -4.014, -2.838], [-10.034, -8.028, -2.838], [-2.007, -4.014, -2.838], [-2.007, 0.0, -2.838], [-6.021, 0.0, -2.838], [-4.014, -12.041, -1.419], [-4.014, -8.028, -1.419], [-8.028, -12.041, -1.419], [-8.028, -8.028, -1.419], [-8.028, -4.014, -1.419], [-4.014, -4.014, -1.419], [-4.014, -10.034, 0.0], [-4.014, -6.021, 0.0], [-8.028, -10.034, 0.0], [-8.028, -6.021, 0.0], [-8.028, -2.007, 0.0], [-4.014, -2.007, 0.0], [-6.021, -2.007, 1.419], [-10.034, -10.034, 1.419], [-2.007, -2.007, 1.419], [-6.021, -10.034, 1.419], [-6.021, -6.021, 1.419], [-2.007, -6.021, 1.419], [-10.034, -12.041, 2.838], [-10.034, -8.028, 2.838], [-6.021, -12.041, 2.838], [-6.021, -8.028, 2.838], [-6.021, -4.014, 2.838], [-2.007, -4.014, 2.838], [-4.014, -4.014, 4.257], [-8.028, -12.041, 4.257], [-8.028, -4.014, 4.257], [-4.014, -12.041, 4.257], [-4.014, -8.028, 4.257], [-8.028, -8.028, 4.257], [-3.995, -1.997, 5.656], [-8.029, -10.064, 5.704], [-8.124, -2.002, 5.646], [-3.988, -10.074, 5.646], [-3.992, -5.984, 5.71], [-8.027, -6.002, 5.741], [-6.072, -1.99, 6.926], [-5.978, -10.123, 7.072], [-10.058, -10.028, 7.13], [-6.0, -5.897, 7.164], [-2.046, -2.005, 7.166], [-2.008, -5.97, 7.212], [-5.659, -8.075, 8.278], [-6.015, -0.123, 8.46], [-9.916, -8.055, 8.531], [-6.039, -3.774, 8.515], [-2.044, -3.931, 8.699], [-2.037, -0.013, 8.666], [-8.01, -3.331, 10.021], [-4.072, -3.357, 10.081], [-4.11, -0.488, 10.107], [-7.972, -0.607, 10.087], [-3.598, -8.353, 10.238], [-6.4, -8.544, 10.432], [-8.818, -9.853, 10.441], [-7.828, -6.003, 10.508], [-4.647, -5.924, 10.519], [-3.554, -1.971, 12.246], [-6.223, -6.765, 12.314], [-4.861, -9.203, 12.367], [-6.206, -11.592, 12.359], [-11.581, -11.619, 12.363], [-7.577, -4.318, 12.384], [-0.853, -2.011, 12.376], [-8.895, -11.578, 12.393], [-10.226, -9.219, 12.408], [-4.853, -4.328, 12.412], [-6.212, -1.988, 12.447], [-3.491, -6.822, 12.471], [-8.947, -6.804, 12.49], [-2.199, -4.363, 12.479], [-7.582, -9.176, 12.498], [-7.567, -1.138, 14.493], [-4.858, -1.153, 14.509], [-6.196, -8.36, 14.541], [-3.537, -3.536, 14.531], [-7.548, -5.969, 14.542], [-10.244, -10.786, 14.534], [-8.892, -3.553, 14.534], [-4.891, -5.966, 14.551], [-6.218, -3.554, 14.551], [-2.207, -1.158, 14.547], [-2.207, -5.947, 14.582], [-3.552, -8.395, 14.579], [-8.91, -8.385, 14.586], [-4.883, -10.785, 14.565], [-7.553, -10.801, 14.573], [-2.205, -4.359, 16.736], [-4.877, -4.368, 16.721], [-3.548, -6.778, 16.732], [-7.556, -4.372, 16.723], [-6.219, -6.777, 16.727], [-4.885, -9.192, 16.735], [-8.89, -6.774, 16.736], [-7.551, -9.188, 16.731], [-6.215, -11.608, 16.709], [-10.236, -9.196, 16.732], [-8.899, -11.605, 16.719], [-3.542, -1.96, 16.715], [-11.57, -11.599, 16.72], [-6.217, -1.954, 16.709], [-0.864, -1.959, 16.714], [-2.206, -5.964, 18.896], [-4.883, -5.964, 18.896], [-3.545, -8.372, 18.896], [-7.556, -5.964, 18.9], [-6.221, -8.372, 18.894], [-4.883, -10.786, 18.893], [-8.895, -8.373, 18.895], [-7.558, -10.786, 18.888], [-2.206, -1.153, 18.89], [-10.234, -10.785, 18.892], [-4.882, -1.152, 18.884], [-3.545, -3.556, 18.895], [-7.557, -1.152, 18.882], [-6.219, -3.556, 18.886], [-8.894, -3.556, 18.892], [-2.206, -4.371, 21.065], [-4.882, -4.373, 21.064], [-3.544, -6.775, 21.066], [-7.556, -4.369, 21.068], [-6.22, -6.777, 21.069], [-4.883, -9.185, 21.06], [-8.895, -6.776, 21.068], [-7.558, -9.188, 21.062], [-6.221, -11.6, 21.056], [-10.234, -9.183, 21.06], [-8.896, -11.599, 21.058], [-3.544, -1.965, 21.061], [-11.572, -11.6, 21.052], [-6.221, -1.966, 21.058], [-0.866, -1.961, 21.058], [-2.208, -5.965, 23.241], [-4.881, -5.971, 23.242], [-3.547, -8.366, 23.223], [-7.556, -5.963, 23.245], [-6.222, -8.372, 23.225], [-4.89, -10.777, 23.214], [-8.895, -8.372, 23.229], [-7.556, -10.783, 23.225], [-2.205, -1.154, 23.225], [-10.238, -10.774, 23.21], [-4.884, -1.158, 23.222], [-3.545, -3.563, 23.238], [-7.562, -1.157, 23.241], [-6.218, -3.568, 23.237], [-8.896, -3.551, 23.226]]}, "structure_relaxed_in_r2scan": {"lattice_angstrom": [[-8.028, 0.0, 0.0], [-4.014, -12.041, 0.0], [-0.868, -4.709, 39.764]], "species": ["Os", "Os", "Os", "Os", "Os", "Os", "Os", "Os", "Os", "Os", "Os", "Os", "Os", "Os", "Os", "Os", "Os", "Os", "Os", "Os", "Os", "As", "Os", "Os", "Os", "Os", "Os", "Os", "Os", "Os", "As", "As", "As", "Al", "Al", "Al", "Al", "Al", "Al", "As", "As", "As", "As", "As", "As", "Al", "Al", "Al", "Al", "Al", "Al", "As", "As", "As", "As", "As", "As", "Al", "Al", "Al", "Al", "Al", "Al", "As", "As", "As", "As", "As", "As", "Al", "Al", "Al", "Al", "Al", "Al", "As", "As", "As", "As", "As", "As", "Al", "Al", "Al", "Al", "Al", "Al", "As", "As", "As", "As", "As", "As", "Al", "Al", "Al", "Al", "Al", "Al", "As", "As", "As", "As", "As", "As", "Al", "Al", "Al", "Al", "Al", "Al", "As", "As", "As", "As", "As", "As", "Al", "Al", "Al", "As", "Al", "Al", "As", "As", "As", "Os", "Os", "Os", "Al", "Os", "Os", "Os", "Os", "Os", "Os", "Os", "Os", "Os", "Os", "Os", "Os", "Os", "Os", "Os", "Os", "Os", "Os", "Os", "Os", "Os", "Os", "Os", "Os", "Os", "Os", "Os", "Os", "Os", "Os", "Os", "Os", "Os", "Os", "Os", "Os", "Os", "Os", "Os", "Os", "Os", "Os", "Os", "Os", "Os", "Os", "Os", "Os", "Os", "Os", "Os", "Os", "Os", "Os", "Os", "Os", "Os", "Os", "Os", "Os", "Os", "Os", "Os", "Os", "Os", "Os", "Os", "Os", "Os", "Os", "Os", "Os", "Os", "Os", "Os", "Os", "Os", "Os", "Os", "Os", "Os", "Os", "Os", "Os", "Os", "Os"], "cartesian_positions_angstrom": [[-2.691, -6.868, -14.45], [-8.047, -6.893, -14.429], [-9.364, -9.325, -14.416], [-4.011, -9.312, -14.384], [-4.014, -4.474, -14.396], [-5.332, -11.701, -14.384], [-8.026, -2.071, -14.397], [-9.377, -4.465, -14.401], [-5.321, -6.904, -14.393], [-6.675, -9.288, -14.384], [-10.71, -11.692, -14.365], [-6.682, -4.477, -14.383], [-8.02, -11.729, -14.378], [-5.347, -2.083, -14.357], [-2.668, -2.079, -14.355], [-2.695, -3.688, -12.284], [-5.316, -3.698, -12.282], [-8.014, -8.498, -12.318], [-6.71, -6.11, -12.311], [-9.364, -6.01, -12.324], [-5.412, -8.464, -12.248], [-10.734, -8.367, -12.312], [-6.693, -10.839, -12.286], [-6.687, -1.244, -12.268], [-1.321, -1.218, -12.27], [-9.33, -10.963, -12.249], [-8.042, -3.731, -12.206], [-4.026, -1.28, -12.159], [-4.034, -5.99, -12.157], [-4.005, -10.877, -12.126], [-8.021, -2.087, -10.341], [-8.038, -9.907, -10.328], [-8.032, -5.422, -10.326], [-2.569, -1.756, -10.007], [-5.448, -1.798, -9.991], [-5.465, -10.288, -9.992], [-5.468, -6.064, -10.008], [-2.578, -5.971, -9.979], [-10.572, -10.397, -9.942], [-10.179, -8.102, -8.669], [-5.887, -8.098, -8.634], [-5.844, -3.949, -8.611], [-2.176, -3.893, -8.595], [-1.989, -0.006, -8.345], [-6.004, -0.068, -8.303], [-8.02, -4.001, -7.279], [-8.052, -8.018, -7.299], [-3.998, -8.067, -7.073], [-4.015, -3.967, -7.01], [-8.003, -11.92, -6.973], [-8.025, -0.125, -6.963], [-8.028, -6.018, -5.805], [-8.029, -2.136, -5.646], [-4.014, -6.03, -5.67], [-4.011, -1.951, -5.634], [-8.027, -9.898, -5.664], [-4.013, -10.072, -5.654], [-6.021, -10.034, -4.257], [-6.021, -6.021, -4.257], [-10.034, -10.034, -4.257], [-2.007, -6.021, -4.257], [-2.007, -2.007, -4.257], [-6.021, -2.007, -4.257], [-6.021, -8.028, -2.838], [-6.021, -4.014, -2.838], [-10.034, -8.028, -2.838], [-2.007, -4.014, -2.838], [-2.007, 0.0, -2.838], [-6.021, 0.0, -2.838], [-4.014, -12.041, -1.419], [-4.014, -8.028, -1.419], [-8.028, -12.041, -1.419], [-8.028, -8.028, -1.419], [-8.028, -4.014, -1.419], [-4.014, -4.014, -1.419], [-4.014, -10.034, 0.0], [-4.014, -6.021, 0.0], [-8.028, -10.034, 0.0], [-8.028, -6.021, 0.0], [-8.028, -2.007, 0.0], [-4.014, -2.007, 0.0], [-6.021, -2.007, 1.419], [-10.034, -10.034, 1.419], [-2.007, -2.007, 1.419], [-6.021, -10.034, 1.419], [-6.021, -6.021, 1.419], [-2.007, -6.021, 1.419], [-10.034, -12.041, 2.838], [-10.034, -8.028, 2.838], [-6.021, -12.041, 2.838], [-6.021, -8.028, 2.838], [-6.021, -4.014, 2.838], [-2.007, -4.014, 2.838], [-4.014, -4.014, 4.257], [-8.028, -12.041, 4.257], [-8.028, -4.014, 4.257], [-4.014, -12.041, 4.257], [-4.014, -8.028, 4.257], [-8.028, -8.028, 4.257], [-3.993, -1.994, 5.653], [-8.031, -10.061, 5.706], [-8.128, -2.001, 5.648], [-3.997, -10.076, 5.646], [-4.003, -5.984, 5.704], [-8.021, -6.002, 5.738], [-6.073, -1.996, 6.924], [-5.984, -10.115, 7.078], [-10.064, -10.044, 7.12], [-5.998, -5.886, 7.169], [-2.05, -1.982, 7.172], [-2.01, -5.945, 7.182], [-5.622, -8.064, 8.291], [-6.002, -0.138, 8.48], [-9.991, -8.046, 8.482], [-6.007, -3.772, 8.526], [-2.014, -3.927, 8.677], [-2.07, 0.008, 8.676], [-7.977, -3.343, 10.034], [-4.023, -3.394, 10.108], [-4.117, -0.496, 10.152], [-7.969, -0.594, 10.13], [-3.52, -8.387, 10.299], [-6.361, -8.573, 10.44], [-8.831, -9.88, 10.472], [-7.862, -6.034, 10.492], [-4.644, -5.934, 10.517], [-3.557, -1.997, 12.293], [-6.224, -6.784, 12.338], [-4.849, -9.206, 12.395], [-6.199, -11.599, 12.393], [-11.57, -11.631, 12.394], [-7.578, -4.331, 12.4], [-0.844, -2.023, 12.399], [-8.898, -11.59, 12.435], [-10.204, -9.229, 12.45], [-4.852, -4.349, 12.44], [-6.212, -1.975, 12.424], [-3.491, -6.824, 12.477], [-8.937, -6.807, 12.501], [-2.196, -4.37, 12.467], [-7.571, -9.202, 12.515], [-7.567, -1.135, 14.505], [-4.865, -1.147, 14.523], [-6.191, -8.37, 14.542], [-3.534, -3.531, 14.534], [-7.552, -5.97, 14.555], [-10.241, -10.788, 14.562], [-8.895, -3.544, 14.523], [-4.889, -5.963, 14.558], [-6.218, -3.543, 14.538], [-2.204, -1.146, 14.571], [-2.204, -5.943, 14.579], [-3.55, -8.386, 14.592], [-8.898, -8.376, 14.603], [-4.878, -10.77, 14.603], [-7.547, -10.796, 14.608], [-2.204, -4.358, 16.717], [-4.872, -4.369, 16.706], [-3.542, -6.77, 16.708], [-7.555, -4.365, 16.704], [-6.216, -6.78, 16.704], [-4.88, -9.185, 16.732], [-8.889, -6.766, 16.707], [-7.545, -9.186, 16.733], [-6.211, -11.601, 16.705], [-10.231, -9.198, 16.716], [-8.9, -11.602, 16.72], [-3.541, -1.961, 16.711], [-11.562, -11.6, 16.714], [-6.216, -1.958, 16.68], [-0.862, -1.964, 16.707], [-2.205, -5.954, 18.887], [-4.879, -5.953, 18.893], [-3.539, -8.355, 18.886], [-7.557, -5.95, 18.897], [-6.217, -8.356, 18.875], [-4.879, -10.767, 18.897], [-8.896, -8.356, 18.898], [-7.555, -10.772, 18.892], [-2.204, -1.14, 18.885], [-10.232, -10.773, 18.891], [-4.882, -1.143, 18.87], [-3.542, -3.542, 18.885], [-7.556, -1.142, 18.889], [-6.218, -3.544, 18.872], [-8.892, -3.545, 18.88], [-2.202, -4.38, 21.05], [-4.876, -4.385, 21.04], [-3.542, -6.779, 21.05], [-7.555, -4.383, 21.057], [-6.218, -6.784, 21.05], [-4.88, -9.191, 21.046], [-8.889, -6.783, 21.045], [-7.553, -9.194, 21.057], [-6.218, -11.604, 21.035], [-10.231, -9.194, 21.051], [-8.889, -11.605, 21.055], [-3.541, -1.972, 21.042], [-11.57, -11.608, 21.04], [-6.216, -1.972, 21.033], [-0.864, -1.976, 21.041], [-2.206, -5.96, 23.227], [-4.877, -5.964, 23.247], [-3.545, -8.362, 23.212], [-7.556, -5.96, 23.246], [-6.214, -8.372, 23.218], [-4.89, -10.771, 23.206], [-8.896, -8.37, 23.228], [-7.553, -10.781, 23.233], [-2.198, -1.147, 23.215], [-10.233, -10.774, 23.195], [-4.88, -1.153, 23.21], [-3.543, -3.559, 23.24], [-7.559, -1.158, 23.231], [-6.218, -3.566, 23.22], [-8.894, -3.55, 23.218]]}}, {"contact_face": "(0001)", "contact_strains_percent": [3.7, -0.2], "area_angstrom2": 80.6, "formula": "Al43As41Os96", "electron_barrier_eV": 1.18, "hole_barrier_eV": 0.81, "interface_energy_J_per_m2": 1.88, "rough_electron_barriers_at_the_semiconductors_upper_and_lower_faces_from_the_field_in_its_middle_eV": [1.04, 1.32], "k_mesh": [6, 2, 1], "largest_force_eV_per_angstrom": 0.073, "relaxation_settled": true, "thickest_mixed_layer_angstrom": 0.0, "contact_atoms": 96, "contact_atoms_over_3.6_angstrom_from_the_semiconductors": 72, "structure_from_the_learned_potential": {"lattice_angstrom": [[4.014, 4.014, 0.0], [-12.041, 8.028, 0.0], [0.342, -0.814, 40.116]], "species": ["Os", "Os", "Os", "Os", "Os", "Os", "Os", "Os", "Os", "Os", "Os", "Os", "Os", "Os", "Os", "Os", "Os", "Os", "Os", "Os", "Os", "Os", "Os", "Os", "As", "Al", "As", "Al", "As", "Al", "Al", "Al", "Al", "As", "As", "As", "As", "As", "Al", "Al", "Al", "Al", "Al", "As", "As", "As", "As", "As", "Al", "Al", "Al", "Al", "Al", "As", "As", "As", "As", "As", "Al", "Al", "Al", "Al", "Al", "As", "As", "As", "As", "As", "Al", "Al", "Al", "Al", "Al", "As", "As", "As", "As", "As", "Al", "Al", "Al", "Al", "Al", "As", "As", "As", "As", "As", "Al", "Al", "Al", "Al", "Al", "As", "As", "As", "As", "As", "Al", "Al", "Al", "Al", "Al", "Al", "As", "As", "Al", "As", "Os", "Os", "Os", "Os", "Os", "Os", "Os", "Os", "Os", "Os", "Os", "Os", "Os", "Os", "Os", "Os", "Os", "Os", "Os", "Os", "Os", "Os", "Os", "Os", "Os", "Os", "Os", "Os", "Os", "Os", "Os", "Os", "Os", "Os", "Os", "Os", "Os", "Os", "Os", "Os", "Os", "Os", "Os", "Os", "Os", "Os", "Os", "Os", "Os", "Os", "Os", "Os", "Os", "Os", "Os", "Os", "Os", "Os", "Os", "Os", "Os", "Os", "Os", "Os", "Os", "Os", "Os", "Os", "Os", "Os", "Os", "Os"], "cartesian_positions_angstrom": [[-0.344, 2.52, -14.682], [-11.698, 7.839, -14.679], [-9.687, 9.86, -14.68], [-5.669, 3.82, -14.646], [-6.999, 9.202, -14.658], [-3.688, 5.868, -14.63], [-1.007, 5.199, -14.634], [1.655, 4.536, -14.647], [-6.401, 6.505, -14.626], [-9.034, 7.168, -14.635], [-4.337, 8.561, -14.619], [-3.014, 3.189, -14.603], [0.796, 1.368, -12.635], [2.841, 3.352, -12.603], [-5.9, 8.083, -12.574], [-8.533, 8.778, -12.568], [-5.336, 5.358, -12.543], [-3.204, 7.488, -12.536], [0.087, 4.029, -12.531], [-2.552, 4.776, -12.486], [-1.838, 2.072, -12.483], [-0.565, 6.707, -12.458], [-6.607, 10.716, -12.479], [-7.932, 6.044, -12.376], [-3.924, 6.025, -10.692], [1.746, 4.432, -10.602], [-0.165, 2.426, -10.585], [-10.153, 8.584, -10.562], [-8.199, 10.297, -10.57], [-2.933, 3.215, -10.501], [-5.472, 9.845, -10.245], [-6.526, 5.91, -10.203], [-1.525, 6.148, -10.075], [-6.006, 7.927, -8.755], [-6.041, 4.076, -8.568], [-1.994, 4.214, -8.469], [-9.939, 7.679, -8.408], [1.974, 3.958, -8.33], [-4.04, 7.994, -7.184], [-7.907, 8.038, -7.145], [-4.057, 4.134, -7.108], [-12.014, 7.974, -7.105], [-0.021, 3.993, -7.03], [0.008, 1.963, -5.663], [-8.013, 6.004, -5.724], [-8.02, 10.001, -5.668], [-0.016, 6.074, -5.697], [-4.027, 6.075, -5.648], [-6.021, 10.034, -4.257], [-2.007, 6.021, -4.257], [-6.021, 6.021, -4.257], [-10.034, 10.034, -4.257], [-2.007, 2.007, -4.257], [-10.034, 8.028, -2.838], [-2.007, 8.028, -2.838], [-6.021, 8.028, -2.838], [2.007, 4.014, -2.838], [-2.007, 4.014, -2.838], [-4.014, 8.028, -1.419], [0.0, 4.014, -1.419], [-4.014, 4.014, -1.419], [-8.028, 8.028, -1.419], [4.014, 4.014, -1.419], [-8.028, 6.021, 0.0], [0.0, 6.021, 0.0], [-4.014, 6.021, 0.0], [-8.028, 10.034, 0.0], [0.0, 2.007, 0.0], [-2.007, 6.021, 1.419], [2.007, 2.007, 1.419], [-2.007, 2.007, 1.419], [-6.021, 6.021, 1.419], [-6.021, 10.034, 1.419], [-2.007, 8.028, 2.838], [2.007, 4.014, 2.838], [-2.007, 4.014, 2.838], [-6.021, 8.028, 2.838], [-10.034, 8.028, 2.838], [0.0, 4.014, 4.257], [-8.028, 8.028, 4.257], [4.014, 4.014, 4.257], [-4.014, 4.014, 4.257], [-4.014, 8.028, 4.257], [-0.008, 6.027, 5.702], [-8.074, 10.017, 5.66], [-0.01, 1.991, 5.703], [-3.903, 6.023, 5.666], [-8.058, 6.044, 5.706], [-5.933, 6.131, 6.97], [-6.123, 10.05, 7.108], [-2.042, 1.914, 7.135], [2.011, 2.042, 7.139], [-1.949, 6.076, 7.23], [-1.717, 3.911, 8.42], [-10.396, 8.05, 8.431], [-6.128, 4.28, 8.476], [-5.916, 8.019, 8.497], [1.994, 3.946, 8.708], [-0.19, 0.309, 10.3], [-4.27, 8.777, 10.224], [0.367, 3.204, 10.415], [-6.786, 7.02, 10.555], [-5.07, 4.638, 10.603], [-9.588, 7.555, 10.576], [-7.906, 9.551, 10.635], [-0.039, 5.932, 10.655], [-2.277, 3.833, 10.689], [-3.072, 6.532, 10.686], [-8.647, 6.329, 12.504], [-0.011, 1.689, 12.501], [-1.364, 7.019, 12.539], [-7.367, 11.084, 12.514], [-0.61, 4.37, 12.543], [-6.706, 8.433, 12.621], [-3.39, 5.007, 12.609], [-6.035, 5.738, 12.632], [-9.356, 9.113, 12.633], [2.049, 3.717, 12.646], [-4.075, 7.712, 12.626], [-2.672, 2.326, 12.676], [-8.253, 7.91, 14.683], [-6.2, 9.983, 14.69], [0.455, 3.232, 14.696], [-4.917, 4.559, 14.719], [-2.194, 3.932, 14.719], [-10.939, 8.609, 14.703], [-7.58, 5.255, 14.719], [-0.238, 5.914, 14.732], [-1.507, 1.245, 14.727], [-2.89, 6.584, 14.728], [-8.875, 10.63, 14.727], [-5.573, 7.262, 14.738], [-6.689, 8.399, 16.854], [-4.007, 7.715, 16.875], [-8.689, 6.38, 16.87], [-6.02, 5.701, 16.88], [-3.346, 5.036, 16.874], [-0.658, 4.367, 16.874], [2.012, 3.703, 16.867], [-1.339, 7.044, 16.882], [-2.668, 2.367, 16.865], [0.014, 1.704, 16.875], [-9.362, 9.051, 16.854], [-7.336, 11.071, 16.864], [-5.564, 7.264, 19.013], [-2.888, 6.59, 19.025], [-7.568, 5.254, 19.02], [-4.892, 4.586, 19.028], [-2.218, 3.92, 19.018], [0.462, 3.253, 19.021], [-8.904, 10.608, 19.006], [-0.208, 5.926, 19.022], [-1.547, 1.245, 19.012], [-10.908, 8.605, 19.015], [-8.234, 7.937, 19.008], [-6.229, 9.938, 19.014], [-6.681, 8.381, 21.166], [-4.008, 7.714, 21.17], [-8.687, 6.38, 21.158], [-6.014, 5.709, 21.172], [-3.34, 5.041, 21.178], [-0.668, 4.373, 21.169], [2.014, 3.709, 21.158], [-1.333, 7.047, 21.177], [-2.667, 2.371, 21.167], [0.003, 1.698, 21.162], [-9.353, 9.057, 21.16], [-7.354, 11.059, 21.157], [-5.553, 7.256, 23.318], [-2.886, 6.597, 23.329], [-7.574, 5.254, 23.314], [-4.897, 4.586, 23.332], [-2.222, 3.92, 23.329], [0.458, 3.26, 23.306], [-8.91, 10.616, 23.298], [-0.197, 5.924, 23.312], [-1.558, 1.249, 23.314], [-10.913, 8.599, 23.294], [-8.231, 7.922, 23.307], [-6.22, 9.937, 23.3]]}, "structure_relaxed_in_r2scan": {"lattice_angstrom": [[4.014, 4.014, 0.0], [-12.041, 8.028, 0.0], [0.439, -0.872, 40.023]], "species": ["Os", "Os", "Os", "Os", "Os", "Os", "Os", "Os", "Os", "Os", "Os", "Os", "Os", "Os", "Os", "Os", "Os", "Os", "Os", "Os", "Os", "Os", "Os", "Os", "As", "Al", "As", "Al", "As", "Al", "Al", "Al", "Al", "As", "As", "As", "As", "As", "Al", "Al", "Al", "Al", "Al", "As", "As", "As", "As", "As", "Al", "Al", "Al", "Al", "Al", "As", "As", "As", "As", "As", "Al", "Al", "Al", "Al", "Al", "As", "As", "As", "As", "As", "Al", "Al", "Al", "Al", "Al", "As", "As", "As", "As", "As", "Al", "Al", "Al", "Al", "Al", "As", "As", "As", "As", "As", "Al", "Al", "Al", "Al", "Al", "As", "As", "As", "As", "As", "Al", "Al", "Al", "Al", "Al", "Al", "As", "As", "Al", "As", "Os", "Os", "Os", "Os", "Os", "Os", "Os", "Os", "Os", "Os", "Os", "Os", "Os", "Os", "Os", "Os", "Os", "Os", "Os", "Os", "Os", "Os", "Os", "Os", "Os", "Os", "Os", "Os", "Os", "Os", "Os", "Os", "Os", "Os", "Os", "Os", "Os", "Os", "Os", "Os", "Os", "Os", "Os", "Os", "Os", "Os", "Os", "Os", "Os", "Os", "Os", "Os", "Os", "Os", "Os", "Os", "Os", "Os", "Os", "Os", "Os", "Os", "Os", "Os", "Os", "Os", "Os", "Os", "Os", "Os", "Os", "Os"], "cartesian_positions_angstrom": [[-0.325, 2.533, -14.649], [-11.69, 7.88, -14.647], [-9.692, 9.87, -14.653], [-5.668, 3.844, -14.621], [-6.998, 9.206, -14.624], [-3.685, 5.882, -14.611], [-1.006, 5.202, -14.603], [1.66, 4.541, -14.625], [-6.38, 6.541, -14.596], [-9.022, 7.192, -14.625], [-4.346, 8.561, -14.597], [-3.005, 3.209, -14.593], [0.81, 1.399, -12.581], [2.838, 3.374, -12.583], [-5.884, 8.092, -12.53], [-8.539, 8.788, -12.557], [-5.299, 5.386, -12.541], [-3.206, 7.464, -12.534], [0.106, 4.027, -12.507], [-2.569, 4.806, -12.476], [-1.838, 2.076, -12.465], [-0.552, 6.717, -12.447], [-6.584, 10.729, -12.476], [-7.926, 6.066, -12.387], [-3.974, 6.108, -10.622], [1.747, 4.444, -10.556], [-0.193, 2.424, -10.519], [-10.112, 8.581, -10.532], [-8.179, 10.328, -10.56], [-2.963, 3.282, -10.493], [-5.462, 9.799, -10.237], [-6.536, 5.905, -10.191], [-1.556, 6.152, -10.102], [-6.0, 7.906, -8.716], [-6.031, 4.065, -8.556], [-2.004, 4.236, -8.462], [-9.928, 7.637, -8.4], [1.964, 3.813, -8.332], [-4.026, 7.986, -7.164], [-7.914, 8.051, -7.126], [-4.058, 4.14, -7.095], [-12.012, 7.983, -7.11], [-0.024, 3.998, -7.024], [0.002, 1.965, -5.664], [-8.011, 6.006, -5.718], [-8.018, 10.017, -5.663], [-0.012, 6.078, -5.699], [-4.026, 6.073, -5.637], [-6.021, 10.034, -4.257], [-2.007, 6.021, -4.257], [-6.021, 6.021, -4.257], [-10.034, 10.034, -4.257], [-2.007, 2.007, -4.257], [-10.034, 8.028, -2.838], [-2.007, 8.028, -2.838], [-6.021, 8.028, -2.838], [2.007, 4.014, -2.838], [-2.007, 4.014, -2.838], [-4.014, 8.028, -1.419], [0.0, 4.014, -1.419], [-4.014, 4.014, -1.419], [-8.028, 8.028, -1.419], [4.014, 4.014, -1.419], [-8.028, 6.021, 0.0], [0.0, 6.021, 0.0], [-4.014, 6.021, 0.0], [-8.028, 10.034, 0.0], [0.0, 2.007, 0.0], [-2.007, 6.021, 1.419], [2.007, 2.007, 1.419], [-2.007, 2.007, 1.419], [-6.021, 6.021, 1.419], [-6.021, 10.034, 1.419], [-2.007, 8.028, 2.838], [2.007, 4.014, 2.838], [-2.007, 4.014, 2.838], [-6.021, 8.028, 2.838], [-10.034, 8.028, 2.838], [0.0, 4.014, 4.257], [-8.028, 8.028, 4.257], [4.014, 4.014, 4.257], [-4.014, 4.014, 4.257], [-4.014, 8.028, 4.257], [-0.068, 6.022, 5.691], [-8.072, 10.014, 5.664], [-0.041, 2.006, 5.718], [-3.949, 6.036, 5.64], [-8.084, 6.047, 5.709], [-5.964, 6.125, 6.963], [-6.134, 10.07, 7.138], [-2.104, 2.022, 7.118], [1.995, 2.003, 7.122], [-2.035, 6.14, 7.209], [-2.445, 4.044, 8.412], [-10.489, 8.052, 8.476], [-6.219, 4.315, 8.53], [-5.911, 8.011, 8.495], [1.901, 3.976, 8.572], [-0.421, 0.262, 10.39], [-4.279, 8.746, 10.251], [0.865, 3.088, 10.602], [-6.686, 6.934, 10.535], [-4.798, 4.601, 10.465], [-9.616, 7.583, 10.604], [-7.806, 9.536, 10.659], [0.05, 5.842, 10.613], [-1.944, 3.655, 10.663], [-2.988, 6.51, 10.679], [-8.519, 6.292, 12.455], [0.097, 1.638, 12.537], [-1.249, 7.003, 12.451], [-7.253, 11.024, 12.584], [-0.491, 4.335, 12.583], [-6.604, 8.385, 12.61], [-3.24, 4.956, 12.591], [-5.887, 5.688, 12.596], [-9.237, 9.052, 12.66], [2.176, 3.675, 12.646], [-3.949, 7.674, 12.624], [-2.58, 2.276, 12.662], [-8.128, 7.864, 14.686], [-6.081, 9.916, 14.683], [0.582, 3.194, 14.718], [-4.786, 4.519, 14.692], [-2.091, 3.876, 14.708], [-10.809, 8.57, 14.722], [-7.452, 5.213, 14.7], [-0.118, 5.888, 14.724], [-1.415, 1.202, 14.741], [-2.774, 6.54, 14.707], [-8.78, 10.576, 14.748], [-5.459, 7.22, 14.721], [-6.58, 8.353, 16.823], [-3.892, 7.673, 16.827], [-8.579, 6.335, 16.821], [-5.909, 5.655, 16.84], [-3.232, 4.995, 16.842], [-0.546, 4.33, 16.841], [2.121, 3.658, 16.839], [-1.232, 7.003, 16.834], [-2.569, 2.321, 16.834], [0.124, 1.661, 16.837], [-9.245, 9.0, 16.835], [-7.224, 11.02, 16.832], [-5.452, 7.213, 18.966], [-2.78, 6.538, 18.988], [-7.456, 5.203, 18.979], [-4.78, 4.538, 18.981], [-2.107, 3.864, 18.972], [0.571, 3.198, 18.991], [-8.796, 10.558, 18.982], [-0.097, 5.877, 18.992], [-1.436, 1.191, 18.989], [-10.802, 8.555, 18.988], [-8.125, 7.879, 18.985], [-6.117, 9.886, 18.99], [-6.578, 8.343, 21.127], [-3.903, 7.675, 21.122], [-8.586, 6.333, 21.115], [-5.914, 5.669, 21.125], [-3.239, 5.0, 21.127], [-0.568, 4.338, 21.133], [2.111, 3.667, 21.133], [-1.234, 7.01, 21.121], [-2.567, 2.333, 21.129], [0.107, 1.662, 21.124], [-9.253, 9.014, 21.126], [-7.249, 11.018, 21.12], [-5.449, 7.209, 23.274], [-2.784, 6.548, 23.298], [-7.461, 5.208, 23.287], [-4.795, 4.545, 23.295], [-2.12, 3.872, 23.289], [0.555, 3.209, 23.274], [-8.806, 10.568, 23.262], [-0.096, 5.879, 23.284], [-1.448, 1.204, 23.288], [-10.809, 8.553, 23.259], [-8.127, 7.877, 23.273], [-6.118, 9.888, 23.277]]}}], "notes_on_the_results": {"notes": ["the search could add or remove atoms at the chemical potentials given, as if from a reservoir, and the interface energy includes what that gained; had the two crystals been their only source, with pure elements left over, the same cells would give 2.05 J/m², or less if those elements reacted in turn"]}, "run_times": ["structure search with the learned potential PET-MAD, 5 runs (93 to 216 atoms): 291 to 684 s each on 16 vCPUs (Intel Xeon).", "r²SCAN relaxation in our DFT code, 2 runs (93 to 180 atoms): 191 to 747 s each on 16 vCPUs (AMD EPYC).", "r²SCAN single point in our DFT code (93 atoms): 485 s on 16 vCPUs (Intel Xeon).", "r²SCAN relaxation in our DFT code (216 atoms): 274 s on 60 vCPUs (AMD EPYC).", "r²SCAN single point in our DFT code, 2 runs (180 to 216 atoms): 179 to 299 s each on 60 vCPUs (AMD EPYC, Intel Xeon)."]}